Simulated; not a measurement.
{"formula": "TiPt", "space_group": "Pmma", "property": "magnetic moments under pressure", "method": {"name": "r²SCAN, from cells of slightly less and more volume with the shape and atoms relaxed, at 0 K", "program": "dft", "known_error": "In our tests of r²SCAN on three strongly magnetic metals, the net moment's fall with pressure was within 12% of the measured one in two of them, but three times too small in YFe₂, and in 29 crystals whose d ln m/d ln V was 1 or more, another meta-GGA found no magnetic order in half, and typically differed by a factor of two in the rest."}, "notes": ["The values leave out spin–orbit coupling.", "The remaining notes are on the crystal's structure and ground state.", "A real form can lie above another if it is made at high pressure or temperature. DFT can also misrank two forms, as r²SCAN puts rutile above anatase, and hcp Co above bcc."], "caution": "Some of these results are doubtful; see the notes after them.", "structure": {"cell": {"a": 4.594, "b": 2.774, "c": 4.854}, "sites": [["Ti", "2e", 0.25, 0, 0.1992], ["Pt", "2f", 0.25, 0.5, 0.687]], "relaxed_in": "r²SCAN", "starting_structure": "a calculated one from the Materials Project"}, "values": {"log_moment_slope_with_log_volume": 3.59, "hydrostatic_bulk_modulus_GPa": 202}, "ground_state": {"method": "r²SCAN", "program": "dft", "energy_above_hull_meV_per_atom": 7, "magnetic_order": "antiferromagnetic", "kind_of_order_is_decided_in_this_method": false}, "notes_on_the_results": {"notes": ["With 2% less and more volume (steps of 0.02 in ln V), and the shape and atoms relaxed, in the same magnetic order, the pressure changes by +4.21 and −3.86 GPa, which is a bulk modulus of 202 GPa. Each 1% of volume changes a by 0.31%, b by 0.33% and c by 0.36%.", "The integral of the spin density's size, which is 0.22 μB per atom, changes by −8.72% when squeezed and by +5.64% when stretched, so d ln m/d ln V is 3.59.", "Its elastic constants didn't settle whether the structure is mechanically stable, and these results are for it with its symmetry kept.", "The remaining notes are on the crystal's structure and ground state.", "The crystal lies 7 meV per atom above another structure of this formula, one built by analogy in space group P2_1/m.", "The magnetic order is undecided, since the lowest states are too close to rank with confidence. DFT often gives a metal weak moments that the real one lacks, so this one's may not be real."]}, "run_times": {"this_property": ["r²SCAN relaxation in a fixed cell, 6 runs (8 atoms, 728 k-points, spin-polarised): from 34 s to 65 s (both of those: 3 steps) on 16 vCPUs, summing to 4.8 min."]}}